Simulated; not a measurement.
{"series": "A molecule breaks one of a surface atom's bonds (the etchant: HF; the proton's relay: NH₃; the surface: Si(110), with one H on each top Si atom; the site: 1; the atom's end groups: F; the atom's bonds to the solid: 3; the kind of bond: one to the solid)", "what_changes": "the bond", "about": "These values are gathered from the members' own records, and the series may have further members that aren't given here. A pair of members is compared in the methods that have both. The methods disagree on it if two put it in opposite orders, each by more than any stated margin, and it's otherwise too close to tell if one is within that margin. Signs are counted likewise. A percentage is null where the mean size is within the margin. Agreement between methods doesn't show that they're right.", "quantities": [{"quantity": "the barrier from the lowest earlier minimum on the surface to the saddle, in eV", "methods_and_checks": ["Plane-wave PAW DFT on slabs in VASP 6.6.1, with no zero-point terms. A learned potential proposed the structures, r²SCAN+rVV10 converged them, and any other method is a single point on those. Where 17 saddles from the same search were set against experiments, mostly for small molecules on silicon and metals, r²SCAN+rVV10's energy from the gas was off by 0.38 eV on average (70% of their mean size), and too low in 16. Against seven measured activation energies of eliminations from silanes, halodisilanes and germanes in the gas, r²SCAN+rVV10 with zero-point terms was off by 0.18 eV on average (8%), and missed our mark on the changes between like reactions (0.28 eV off, or about 100% of their mean size). On those molecules ωB97M-V (7%) and CCSD(T) (5%) met our marks. The highest step of one atom's removal didn't predict the measured activation energies of eight whole etches of Si and SiO₂, and missed our mark. Three of those, all by halogens or their atoms, had a stage for which no path to a stable product was found, and the other five were off by 0.8 eV on average (about 80%). These checks, and any counts of repeated searches, are from calculations in our DFT code, another code. The quickest 26 of 28 steps that were searched afresh in both codes had the same sort of outcome, though in one a search found only a part of the path. Their r²SCAN+rVV10 barriers and other energies differed by a mean 0.018 eV (under 2%), and by at most 0.05 eV but for two reaction energies (0.13 and 0.28 eV), whose searches probably found different products. The other 2 weren't compared. RPBE has no dispersion term, so can put a state that dispersion binds, as it does a large adsorbed molecule, far too high. The methods' agreement is therefore also counted without it. A value “on a cluster” is a hybrid's on the slab, corrected to the named method on a cluster that is cut from it, and so isn't independent of that hybrid's."], "members": [{"member": "to *Si (a back bond)", "note": "Its own record lists a doubt. Its saddle is very loose, or another motion's.", "r²SCAN+rVV10": 1.13, "CCSD(T) on a cluster": 1.26, "HSE06-D3(BJ)": 1.25, "rev-vdW-DF2": 1.16, "RPBE": 1.6, "ωB97M-V on a cluster": 1.19}, {"member": "to *SiH (a chain bond)", "r²SCAN+rVV10": 1.31, "CCSD(T) on a cluster": 1.6, "HSE06-D3(BJ)": 1.5, "rev-vdW-DF2": 1.35, "RPBE": 1.81, "ωB97M-V on a cluster": 1.49}], "agreement": {"margin": 0.03, "all methods but CCSD(T) on a cluster and RPBE and ωB97M-V on a cluster": {"on_each_member's_sign": {"agree": 2, "disagree": 0}, "on_each_pair's_order": {"agree": 1, "disagree": 0}}, "all methods": {"on_each_member's_sign": {"agree": 2, "disagree": 0}, "on_each_pair's_order": {"agree": 1, "disagree": 0}}, "HSE06-D3(BJ) against r²SCAN+rVV10": {"on_each_member's_sign": {"agree": 2, "disagree": 0}, "on_each_pair's_order": {"agree": 1, "disagree": 0}, "mean_difference": 0.155, "mean_absolute_difference_as_percent_of_the_mean_size": 12.7, "mean_absolute_difference_in_changes_between_members_as_percent_of_their_mean_size": 38.9}, "rev-vdW-DF2 against r²SCAN+rVV10": {"on_each_member's_sign": {"agree": 2, "disagree": 0}, "on_each_pair's_order": {"agree": 1, "disagree": 0}, "mean_difference": 0.035, "mean_absolute_difference_as_percent_of_the_mean_size": 2.9, "mean_absolute_difference_in_changes_between_members_as_percent_of_their_mean_size": 5.6}, "CCSD(T) on a cluster against r²SCAN+rVV10": {"on_each_member's_sign": {"agree": 2, "disagree": 0}, "on_each_pair's_order": {"agree": 1, "disagree": 0}, "mean_difference": 0.21, "mean_absolute_difference_as_percent_of_the_mean_size": 17.2, "mean_absolute_difference_in_changes_between_members_as_percent_of_their_mean_size": 88.9}, "RPBE against r²SCAN+rVV10": {"on_each_member's_sign": {"agree": 2, "disagree": 0}, "on_each_pair's_order": {"agree": 1, "disagree": 0}, "mean_difference": 0.485, "mean_absolute_difference_as_percent_of_the_mean_size": 39.8, "mean_absolute_difference_in_changes_between_members_as_percent_of_their_mean_size": 16.7}, "ωB97M-V on a cluster against r²SCAN+rVV10": {"on_each_member's_sign": {"agree": 2, "disagree": 0}, "on_each_pair's_order": {"agree": 1, "disagree": 0}, "mean_difference": 0.12, "mean_absolute_difference_as_percent_of_the_mean_size": 9.8, "mean_absolute_difference_in_changes_between_members_as_percent_of_their_mean_size": 66.7}}}, {"quantity": "the largest rise on the whole way from the reactants to the products, any desorption included, in eV", "methods_and_checks": ["Plane-wave PAW DFT on slabs in VASP 6.6.1, with no zero-point terms. A learned potential proposed the structures, r²SCAN+rVV10 converged them, and any other method is a single point on those. Where 17 saddles from the same search were set against experiments, mostly for small molecules on silicon and metals, r²SCAN+rVV10's energy from the gas was off by 0.38 eV on average (70% of their mean size), and too low in 16. Against seven measured activation energies of eliminations from silanes, halodisilanes and germanes in the gas, r²SCAN+rVV10 with zero-point terms was off by 0.18 eV on average (8%), and missed our mark on the changes between like reactions (0.28 eV off, or about 100% of their mean size). On those molecules ωB97M-V (7%) and CCSD(T) (5%) met our marks. The highest step of one atom's removal didn't predict the measured activation energies of eight whole etches of Si and SiO₂, and missed our mark. Three of those, all by halogens or their atoms, had a stage for which no path to a stable product was found, and the other five were off by 0.8 eV on average (about 80%). These checks, and any counts of repeated searches, are from calculations in our DFT code, another code. The quickest 26 of 28 steps that were searched afresh in both codes had the same sort of outcome, though in one a search found only a part of the path. Their r²SCAN+rVV10 barriers and other energies differed by a mean 0.018 eV (under 2%), and by at most 0.05 eV but for two reaction energies (0.13 and 0.28 eV), whose searches probably found different products. The other 2 weren't compared. RPBE has no dispersion term, so can put a state that dispersion binds, as it does a large adsorbed molecule, far too high. The methods' agreement is therefore also counted without it. A value “on a cluster” is a hybrid's on the slab, corrected to the named method on a cluster that is cut from it, and so isn't independent of that hybrid's."], "members": [{"member": "to *Si (a back bond)", "note": "Its own record lists a doubt. Its saddle is very loose, or another motion's.", "r²SCAN+rVV10": 1.13, "CCSD(T) on a cluster": 1.26, "HSE06-D3(BJ)": 1.25, "rev-vdW-DF2": 1.16, "RPBE": 1.6, "ωB97M-V on a cluster": 1.19}, {"member": "to *SiH (a chain bond)", "r²SCAN+rVV10": 1.31, "CCSD(T) on a cluster": 1.6, "HSE06-D3(BJ)": 1.5, "rev-vdW-DF2": 1.35, "RPBE": 1.81, "ωB97M-V on a cluster": 1.49}], "agreement": {"margin": 0.03, "all methods but CCSD(T) on a cluster and RPBE and ωB97M-V on a cluster": {"on_each_member's_sign": {"agree": 2, "disagree": 0}, "on_each_pair's_order": {"agree": 1, "disagree": 0}}, "all methods": {"on_each_member's_sign": {"agree": 2, "disagree": 0}, "on_each_pair's_order": {"agree": 1, "disagree": 0}}, "HSE06-D3(BJ) against r²SCAN+rVV10": {"on_each_member's_sign": {"agree": 2, "disagree": 0}, "on_each_pair's_order": {"agree": 1, "disagree": 0}, "mean_difference": 0.155, "mean_absolute_difference_as_percent_of_the_mean_size": 12.7, "mean_absolute_difference_in_changes_between_members_as_percent_of_their_mean_size": 38.9}, "rev-vdW-DF2 against r²SCAN+rVV10": {"on_each_member's_sign": {"agree": 2, "disagree": 0}, "on_each_pair's_order": {"agree": 1, "disagree": 0}, "mean_difference": 0.035, "mean_absolute_difference_as_percent_of_the_mean_size": 2.9, "mean_absolute_difference_in_changes_between_members_as_percent_of_their_mean_size": 5.6}, "CCSD(T) on a cluster against r²SCAN+rVV10": {"on_each_member's_sign": {"agree": 2, "disagree": 0}, "on_each_pair's_order": {"agree": 1, "disagree": 0}, "mean_difference": 0.21, "mean_absolute_difference_as_percent_of_the_mean_size": 17.2, "mean_absolute_difference_in_changes_between_members_as_percent_of_their_mean_size": 88.9}, "RPBE against r²SCAN+rVV10": {"on_each_member's_sign": {"agree": 2, "disagree": 0}, "on_each_pair's_order": {"agree": 1, "disagree": 0}, "mean_difference": 0.485, "mean_absolute_difference_as_percent_of_the_mean_size": 39.8, "mean_absolute_difference_in_changes_between_members_as_percent_of_their_mean_size": 16.7}, "ωB97M-V on a cluster against r²SCAN+rVV10": {"on_each_member's_sign": {"agree": 2, "disagree": 0}, "on_each_pair's_order": {"agree": 1, "disagree": 0}, "mean_difference": 0.12, "mean_absolute_difference_as_percent_of_the_mean_size": 9.8, "mean_absolute_difference_in_changes_between_members_as_percent_of_their_mean_size": 66.7}}}, {"quantity": "the saddle's energy from the gas, in eV", "methods_and_checks": ["Plane-wave PAW DFT on slabs in VASP 6.6.1, with no zero-point terms. A learned potential proposed the structures, r²SCAN+rVV10 converged them, and any other method is a single point on those. Where 17 saddles from the same search were set against experiments, mostly for small molecules on silicon and metals, r²SCAN+rVV10's energy from the gas was off by 0.38 eV on average (70% of their mean size), and too low in 16. Against seven measured activation energies of eliminations from silanes, halodisilanes and germanes in the gas, r²SCAN+rVV10 with zero-point terms was off by 0.18 eV on average (8%), and missed our mark on the changes between like reactions (0.28 eV off, or about 100% of their mean size). On those molecules ωB97M-V (7%) and CCSD(T) (5%) met our marks. The highest step of one atom's removal didn't predict the measured activation energies of eight whole etches of Si and SiO₂, and missed our mark. Three of those, all by halogens or their atoms, had a stage for which no path to a stable product was found, and the other five were off by 0.8 eV on average (about 80%). These checks, and any counts of repeated searches, are from calculations in our DFT code, another code. The quickest 26 of 28 steps that were searched afresh in both codes had the same sort of outcome, though in one a search found only a part of the path. Their r²SCAN+rVV10 barriers and other energies differed by a mean 0.018 eV (under 2%), and by at most 0.05 eV but for two reaction energies (0.13 and 0.28 eV), whose searches probably found different products. The other 2 weren't compared. RPBE has no dispersion term, so can put a state that dispersion binds, as it does a large adsorbed molecule, far too high. The methods' agreement is therefore also counted without it. A value “on a cluster” is a hybrid's on the slab, corrected to the named method on a cluster that is cut from it, and so isn't independent of that hybrid's."], "members": [{"member": "to *Si (a back bond)", "note": "Its own record lists a doubt. Its saddle is very loose, or another motion's.", "r²SCAN+rVV10": 0.14, "CCSD(T) on a cluster": 0.44, "HSE06-D3(BJ)": 0.32, "rev-vdW-DF2": 0.21, "RPBE": 1.07, "ωB97M-V on a cluster": 0.33}, {"member": "to *SiH (a chain bond)", "r²SCAN+rVV10": 0.32, "CCSD(T) on a cluster": 0.78, "HSE06-D3(BJ)": 0.56, "rev-vdW-DF2": 0.39, "RPBE": 1.29, "ωB97M-V on a cluster": 0.6}], "agreement": {"margin": 0.03, "all methods but CCSD(T) on a cluster and RPBE and ωB97M-V on a cluster": {"on_each_member's_sign": {"agree": 2, "disagree": 0}, "on_each_pair's_order": {"agree": 1, "disagree": 0}}, "all methods": {"on_each_member's_sign": {"agree": 2, "disagree": 0}, "on_each_pair's_order": {"agree": 1, "disagree": 0}}, "HSE06-D3(BJ) against r²SCAN+rVV10": {"on_each_member's_sign": {"agree": 2, "disagree": 0}, "on_each_pair's_order": {"agree": 1, "disagree": 0}, "mean_difference": 0.21, "mean_absolute_difference_as_percent_of_the_mean_size": 91.3, "mean_absolute_difference_in_changes_between_members_as_percent_of_their_mean_size": 33.3}, "rev-vdW-DF2 against r²SCAN+rVV10": {"on_each_member's_sign": {"agree": 2, "disagree": 0}, "on_each_pair's_order": {"agree": 1, "disagree": 0}, "mean_difference": 0.07, "mean_absolute_difference_as_percent_of_the_mean_size": 30.4, "mean_absolute_difference_in_changes_between_members_as_percent_of_their_mean_size": 0.0}, "CCSD(T) on a cluster against r²SCAN+rVV10": {"on_each_member's_sign": {"agree": 2, "disagree": 0}, "on_each_pair's_order": {"agree": 1, "disagree": 0}, "mean_difference": 0.38, "mean_absolute_difference_as_percent_of_the_mean_size": 165.2, "mean_absolute_difference_in_changes_between_members_as_percent_of_their_mean_size": 88.9}, "RPBE against r²SCAN+rVV10": {"on_each_member's_sign": {"agree": 2, "disagree": 0}, "on_each_pair's_order": {"agree": 1, "disagree": 0}, "mean_difference": 0.95, "mean_absolute_difference_as_percent_of_the_mean_size": 413.0, "mean_absolute_difference_in_changes_between_members_as_percent_of_their_mean_size": 22.2}, "ωB97M-V on a cluster against r²SCAN+rVV10": {"on_each_member's_sign": {"agree": 2, "disagree": 0}, "on_each_pair's_order": {"agree": 1, "disagree": 0}, "mean_difference": 0.235, "mean_absolute_difference_as_percent_of_the_mean_size": 102.2, "mean_absolute_difference_in_changes_between_members_as_percent_of_their_mean_size": 50.0}}}, {"quantity": "the adsorption energy, in eV", "methods_and_checks": ["Plane-wave PAW DFT on slabs in VASP 6.6.1, with no zero-point terms. A learned potential proposed the structures, r²SCAN+rVV10 converged them, and any other method is a single point on those. Where 17 saddles from the same search were set against experiments, mostly for small molecules on silicon and metals, r²SCAN+rVV10's energy from the gas was off by 0.38 eV on average (70% of their mean size), and too low in 16. Against seven measured activation energies of eliminations from silanes, halodisilanes and germanes in the gas, r²SCAN+rVV10 with zero-point terms was off by 0.18 eV on average (8%), and missed our mark on the changes between like reactions (0.28 eV off, or about 100% of their mean size). On those molecules ωB97M-V (7%) and CCSD(T) (5%) met our marks. The highest step of one atom's removal didn't predict the measured activation energies of eight whole etches of Si and SiO₂, and missed our mark. Three of those, all by halogens or their atoms, had a stage for which no path to a stable product was found, and the other five were off by 0.8 eV on average (about 80%). These checks, and any counts of repeated searches, are from calculations in our DFT code, another code. The quickest 26 of 28 steps that were searched afresh in both codes had the same sort of outcome, though in one a search found only a part of the path. Their r²SCAN+rVV10 barriers and other energies differed by a mean 0.018 eV (under 2%), and by at most 0.05 eV but for two reaction energies (0.13 and 0.28 eV), whose searches probably found different products. The other 2 weren't compared. RPBE has no dispersion term, so can put a state that dispersion binds, as it does a large adsorbed molecule, far too high. The methods' agreement is therefore also counted without it. A value “on a cluster” is a hybrid's on the slab, corrected to the named method on a cluster that is cut from it, and so isn't independent of that hybrid's."], "members": [{"member": "to *Si (a back bond)", "note": "Its own record lists a doubt.", "r²SCAN+rVV10": -0.99, "CCSD(T) on a cluster": -0.81, "HSE06-D3(BJ)": -0.94, "rev-vdW-DF2": -0.96, "RPBE": -0.52, "ωB97M-V on a cluster": -0.86}, {"member": "to *SiH (a chain bond)", "r²SCAN+rVV10": -0.99, "CCSD(T) on a cluster": -0.82, "HSE06-D3(BJ)": -0.94, "rev-vdW-DF2": -0.96, "RPBE": -0.52, "ωB97M-V on a cluster": -0.89}], "agreement": {"margin": 0.03, "all methods but CCSD(T) on a cluster and RPBE and ωB97M-V on a cluster": {"on_each_member's_sign": {"agree": 2, "disagree": 0}, "on_each_pair's_order": {"agree": 0, "disagree": 0, "too_close_to_tell": 1}}, "all methods": {"on_each_member's_sign": {"agree": 2, "disagree": 0}, "on_each_pair's_order": {"agree": 0, "disagree": 0, "too_close_to_tell": 1}}, "HSE06-D3(BJ) against r²SCAN+rVV10": {"on_each_member's_sign": {"agree": 2, "disagree": 0}, "on_each_pair's_order": {"agree": 0, "disagree": 0, "too_close_to_tell": 1}, "mean_difference": 0.05, "mean_absolute_difference_as_percent_of_the_mean_size": 5.1, "mean_absolute_difference_in_changes_between_members_as_percent_of_their_mean_size": null}, "rev-vdW-DF2 against r²SCAN+rVV10": {"on_each_member's_sign": {"agree": 2, "disagree": 0}, "on_each_pair's_order": {"agree": 0, "disagree": 0, "too_close_to_tell": 1}, "mean_difference": 0.03, "mean_absolute_difference_as_percent_of_the_mean_size": 3.0, "mean_absolute_difference_in_changes_between_members_as_percent_of_their_mean_size": null}, "CCSD(T) on a cluster against r²SCAN+rVV10": {"on_each_member's_sign": {"agree": 2, "disagree": 0}, "on_each_pair's_order": {"agree": 0, "disagree": 0, "too_close_to_tell": 1}, "mean_difference": 0.175, "mean_absolute_difference_as_percent_of_the_mean_size": 17.7, "mean_absolute_difference_in_changes_between_members_as_percent_of_their_mean_size": null}, "RPBE against r²SCAN+rVV10": {"on_each_member's_sign": {"agree": 2, "disagree": 0}, "on_each_pair's_order": {"agree": 0, "disagree": 0, "too_close_to_tell": 1}, "mean_difference": 0.47, "mean_absolute_difference_as_percent_of_the_mean_size": 47.5, "mean_absolute_difference_in_changes_between_members_as_percent_of_their_mean_size": null}, "ωB97M-V on a cluster against r²SCAN+rVV10": {"on_each_member's_sign": {"agree": 2, "disagree": 0}, "on_each_pair's_order": {"agree": 0, "disagree": 0, "too_close_to_tell": 1}, "mean_difference": 0.115, "mean_absolute_difference_as_percent_of_the_mean_size": 11.6, "mean_absolute_difference_in_changes_between_members_as_percent_of_their_mean_size": null}}}, {"quantity": "the reaction energy, in eV", "methods_and_checks": ["Plane-wave PAW DFT on slabs in VASP 6.6.1, with no zero-point terms. A learned potential proposed the structures, r²SCAN+rVV10 converged them, and any other method is a single point on those. Where 17 saddles from the same search were set against experiments, mostly for small molecules on silicon and metals, r²SCAN+rVV10's energy from the gas was off by 0.38 eV on average (70% of their mean size), and too low in 16. Against seven measured activation energies of eliminations from silanes, halodisilanes and germanes in the gas, r²SCAN+rVV10 with zero-point terms was off by 0.18 eV on average (8%), and missed our mark on the changes between like reactions (0.28 eV off, or about 100% of their mean size). On those molecules ωB97M-V (7%) and CCSD(T) (5%) met our marks. The highest step of one atom's removal didn't predict the measured activation energies of eight whole etches of Si and SiO₂, and missed our mark. Three of those, all by halogens or their atoms, had a stage for which no path to a stable product was found, and the other five were off by 0.8 eV on average (about 80%). These checks, and any counts of repeated searches, are from calculations in our DFT code, another code. The quickest 26 of 28 steps that were searched afresh in both codes had the same sort of outcome, though in one a search found only a part of the path. Their r²SCAN+rVV10 barriers and other energies differed by a mean 0.018 eV (under 2%), and by at most 0.05 eV but for two reaction energies (0.13 and 0.28 eV), whose searches probably found different products. The other 2 weren't compared. RPBE has no dispersion term, so can put a state that dispersion binds, as it does a large adsorbed molecule, far too high. The methods' agreement is therefore also counted without it. A value “on a cluster” is a hybrid's on the slab, corrected to the named method on a cluster that is cut from it, and so isn't independent of that hybrid's."], "members": [{"member": "to *Si (a back bond)", "note": "Its own record lists a doubt.", "r²SCAN+rVV10": -1.01, "CCSD(T) on a cluster": -0.94, "HSE06-D3(BJ)": -0.79, "rev-vdW-DF2": -0.89, "RPBE": -0.65, "ωB97M-V on a cluster": -1.02}, {"member": "to *SiH (a chain bond)", "r²SCAN+rVV10": -0.42, "CCSD(T) on a cluster": -0.33, "HSE06-D3(BJ)": -0.24, "rev-vdW-DF2": -0.27, "RPBE": 0.26, "ωB97M-V on a cluster": -0.44}], "agreement": {"margin": 0.03, "all methods but CCSD(T) on a cluster and RPBE and ωB97M-V on a cluster": {"on_each_member's_sign": {"agree": 2, "disagree": 0}, "on_each_pair's_order": {"agree": 1, "disagree": 0}}, "all methods": {"on_each_member's_sign": {"agree": 1, "disagree": 1}, "on_each_pair's_order": {"agree": 1, "disagree": 0}}, "HSE06-D3(BJ) against r²SCAN+rVV10": {"on_each_member's_sign": {"agree": 2, "disagree": 0}, "on_each_pair's_order": {"agree": 1, "disagree": 0}, "mean_difference": 0.2, "mean_absolute_difference_as_percent_of_the_mean_size": 28.0, "mean_absolute_difference_in_changes_between_members_as_percent_of_their_mean_size": 6.8}, "rev-vdW-DF2 against r²SCAN+rVV10": {"on_each_member's_sign": {"agree": 2, "disagree": 0}, "on_each_pair's_order": {"agree": 1, "disagree": 0}, "mean_difference": 0.135, "mean_absolute_difference_as_percent_of_the_mean_size": 18.9, "mean_absolute_difference_in_changes_between_members_as_percent_of_their_mean_size": 5.1}, "CCSD(T) on a cluster against r²SCAN+rVV10": {"on_each_member's_sign": {"agree": 2, "disagree": 0}, "on_each_pair's_order": {"agree": 1, "disagree": 0}, "mean_difference": 0.08, "mean_absolute_difference_as_percent_of_the_mean_size": 11.2, "mean_absolute_difference_in_changes_between_members_as_percent_of_their_mean_size": 3.4}, "RPBE against r²SCAN+rVV10": {"on_each_member's_sign": {"agree": 1, "disagree": 1}, "on_each_pair's_order": {"agree": 1, "disagree": 0}, "mean_difference": 0.52, "mean_absolute_difference_as_percent_of_the_mean_size": 72.7, "mean_absolute_difference_in_changes_between_members_as_percent_of_their_mean_size": 54.2}, "ωB97M-V on a cluster against r²SCAN+rVV10": {"on_each_member's_sign": {"agree": 2, "disagree": 0}, "on_each_pair's_order": {"agree": 1, "disagree": 0}, "mean_difference": -0.015, "mean_absolute_difference_as_percent_of_the_mean_size": 2.1, "mean_absolute_difference_in_changes_between_members_as_percent_of_their_mean_size": 1.7}}}]}